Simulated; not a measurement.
{"formula": "Cu3TaTe2S2", "space_group": "Cmm2", "property": "Raman spectrum", "method": {"name": "harmonic modes at Γ, from force constants, Born charges and Raman tensors by perturbation theory in r²SCAN, with Placzek's formula for a powder's areas at 532 nm and 300 K, off resonance", "program": "The DFT code, with our own scripts for the modes, their symmetries and their areas", "known_error": "In our tests on 40 insulators, half of 110 measured Raman lines were met within 1.4%, and nine in ten within 7%; the line of largest area was the one that is measured strongest in 8 of 10 crystals (whose spectra we took from memory), and no efficiency was set against a measured one."}, "notes": ["Strongest means of largest area. Widths aren't calculated, and a narrow line may stand taller.", "Only a few kinds of bond are examined in naming a mode's motion, so it may also stretch others.", "Polar modes are given at their transverse frequencies, with only the Raman area that is scattered within about 15 cm⁻¹ of those. Their longitudinal and oblique waves scatter at other frequencies, and are left out of the lines, the total and the shares.", "Copper's filled 3d levels lie too high in r²SCAN, which often makes the gap far too narrow, so the electrons' response may be several times too large.", "Stability away from Γ wasn't calculated.", "The values leave out spin–orbit coupling.", "The remaining notes are on the crystal's structure and ground state.", "r²SCAN puts Cu's and Ag's filled d levels too high, so such a compound's gap is typically 0.6 to 1.1 eV too narrow, and can close."], "caution": "Some of these results are doubtful; see the notes after them.", "structure": {"cell": {"a": 7.975, "b": 8.298, "c": 5.691}, "sites": [["Cu", "2a", 0, 0, 0], ["Cu", "4c", 0.25, 0.25, 0.4702], ["Ta", "2a", 0, 0, 0.4893], ["Te", "4d", 0.2724, 0, 0.7524], ["S", "4e", 0, 0.2257, 0.2532]], "relaxed_in": "r²SCAN", "starting_structure": "a calculated one, made by putting other elements into a structure from the Materials Project or the Crystallography Open Database and relaxing it with the learned potential PET-OMat"}, "values": {"lines_allowed_by_symmetry": 21, "strongest_line_cm-1": 218, "strongest_line_percent_of_area": 32, "strongest_line_efficiency_1e-9_per_cm_per_sr": 2600, "total_efficiency_1e-9_per_cm_per_sr": 8300, "lines": [{"frequency_cm-1": 70, "symmetry": "B1", "area_percent_of_strongest": "<1", "kinetic_energy_and_motion": "Te 54%, Cu 41%"}, {"frequency_cm-1": 76, "symmetry": "A2", "area_percent_of_strongest": 10, "kinetic_energy_and_motion": "Cu 51%, Te 45%"}, {"frequency_cm-1": 79, "symmetry": "B2", "area_percent_of_strongest": "<1", "kinetic_energy_and_motion": "Cu 75%"}, {"frequency_cm-1": 109, "symmetry": "B2", "area_percent_of_strongest": 14, "kinetic_energy_and_motion": "Ta 48%, Cu 32%"}, {"frequency_cm-1": 119, "symmetry": "A1", "area_percent_of_strongest": 67, "kinetic_energy_and_motion": "Ta 38%, Te 35%, Cu 24%"}, {"frequency_cm-1": 121, "symmetry": "B1", "area_percent_of_strongest": 10, "kinetic_energy_and_motion": "Cu 50%, Te 23%, Ta 23%"}, {"frequency_cm-1": 132, "symmetry": "B1", "area_percent_of_strongest": "<1", "kinetic_energy_and_motion": "Cu 83%"}, {"frequency_cm-1": 134, "symmetry": "A1", "area_percent_of_strongest": 28, "kinetic_energy_and_motion": "Cu 66%, Te 34%"}, {"frequency_cm-1": 140, "symmetry": "A2", "area_percent_of_strongest": 12, "kinetic_energy_and_motion": "Te 54%, Cu 46%"}, {"frequency_cm-1": 140, "symmetry": "B2", "area_percent_of_strongest": "<1", "kinetic_energy_and_motion": "Cu 71%, Te 23%"}, {"frequency_cm-1": 155, "symmetry": "B2", "area_percent_of_strongest": "<1", "kinetic_energy_and_motion": "Cu 79%"}, {"frequency_cm-1": 161, "symmetry": "A1", "area_percent_of_strongest": 8, "kinetic_energy_and_motion": "Cu 61%, Te 36%"}, {"frequency_cm-1": 164, "symmetry": "B1", "area_percent_of_strongest": 2, "kinetic_energy_and_motion": "Cu 67%, Te 29%"}, {"frequency_cm-1": 218, "symmetry": "A1", "area_percent_of_strongest": 100, "kinetic_energy_and_motion": "Te 57%, Ta 25%"}, {"frequency_cm-1": 228, "symmetry": "B2", "area_percent_of_strongest": "<1", "kinetic_energy_and_motion": "S 86%; stretches Cu–S"}, {"frequency_cm-1": 229, "symmetry": "B1", "area_percent_of_strongest": "<1", "kinetic_energy_and_motion": "Te 32%, S 27%, Ta 24%; stretches Cu–S"}, {"frequency_cm-1": 241, "symmetry": "A2", "area_percent_of_strongest": 13, "kinetic_energy_and_motion": "S 96%; stretches Cu–S"}, {"frequency_cm-1": 248, "symmetry": "B1", "area_percent_of_strongest": "<1", "kinetic_energy_and_motion": "S 52%, Ta 21%; stretches Cu–S"}, {"frequency_cm-1": 254, "symmetry": "A1", "area_percent_of_strongest": 12, "kinetic_energy_and_motion": "S 89%; stretches Cu–S"}, {"frequency_cm-1": 402, "symmetry": "B2", "area_percent_of_strongest": 7, "kinetic_energy_and_motion": "S 82%, Ta 17%; stretches Ta–S"}, {"frequency_cm-1": 409, "symmetry": "A1", "area_percent_of_strongest": 33, "kinetic_energy_and_motion": "S 90%; stretches Ta–S"}], "optical_modes_by_where_symmetry_allows_them": {"Raman": "3A2", "Raman and infrared": "6A1 + 6B1 + 6B2"}, "mean_electronic_permittivity": 7.21}, "ground_state": {"method": "r²SCAN", "program": "dft", "energy_above_hull_meV_per_atom": 5, "magnetic_order": "none"}, "notes_on_the_results": {"notes": ["The line at 119 cm⁻¹ is 67% as strong as the strongest, so the calculation's error could make them change places.", "In the vibration at 218 cm⁻¹, with the largest move of an atom taken as 0.1 Å, the first-order changes of length include −0.02 to +0.08 Å for Cu–S (2.35 to 2.36 Å long), −0.09 to −0.05 Å for Cu–Te (2.59 to 2.63 Å long, and changing most at 2.59) and −0.14 Å for Ta–Te (2.64 Å long).", "For the three strongest lines, the sites with at least 15% of the kinetic energy are: Te (57%) and Ta (25%) in the A1 line at 218 cm⁻¹; Ta (38%), Te (35%) and Cu2 (24%) in the A1 line at 119 cm⁻¹; S (90%) in the A1 line at 409 cm⁻¹. An element's sites are numbered in the structure's order.", "With a least direct gap of only 1.85 eV in r²SCAN, the Raman strengths are rough, and in our test a gap of 1.2 eV gave ZnO the wrong strongest line. They grow fast as a gap narrows, so any error in the gap shows in them, and a laser of 2.33 eV that is near the real gap, or above it, gives other strengths, by resonance."]}, "run_times": {"this_property": ["r²SCAN DFPT Γ-point phonons, permittivity and Born charges with their ground state (8 atoms, 96 k-points, further k-points of its own for the field's response): 36 s on 16 vCPUs (AMD EPYC).", "r²SCAN DFPT Raman tensors and χ⁽²⁾ with their ground state (8 atoms, 4×4×4 k-mesh, 6×6×6 k-mesh for the density and further k-points of its own for the field's response): 2.0 min on 16 vCPUs (AMD EPYC).", "Together these used 42 vCPU-minutes."]}}